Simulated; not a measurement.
{"material": "amorphous Ti₁O₁.₂₂N₀.₅₂ on GaN", "family": "amorphous insulators on GaN and silicon carbide", "design": {"channel": "GaN", "host": "Ti", "guest": null, "share": 0.1, "nitrogen": 0.3}, "what": "one periodic stack of amorphous Ti₁O₁.₂₂N₀.₅₂ and GaN(0001), with two interfaces", "formula": "Ga120Ti42H18N144O57", "method": "Quenched from the melt with the learned potential PET-MAD, and partly relaxed in r²SCAN with the channel's inner planes held. The barriers use this stack's line-up, HSE06 edges for the channel, and dielectric-dependent PBE0 edges for the vibrating glass. The channel is two mirrored halves, whose backs are capped with hydrogen and face each other across a gap.", "check_against_measurements": {"summary": "Barriers for holes were compared with 18 photoemission values from three groups, mostly of simple oxides on GaN. A change of insulator within one group's values was 0.63 eV off, against 1.03 eV for predicting no change, but among the metal oxides alone it was hardly better than predicting no change. Barriers for electrons failed the same check (1.6 eV off, no better than no change), and oxynitrides, the interface's own dipole and the other properties are unchecked.", "properties": {"barrier for holes": {"bar": "missed, with an error in a change of 0.63 eV, where 0.5 was allowed and predicting no change gives 1.03", "least_change_taken_as_resolved": "0.65 eV"}}, "failed": {"barrier for electrons": "an error in a change of 1.63 eV, against a bar of 0.50 and 1.60 for predicting no change"}}, "known_limit": "Against 12 measured cases on GaN and SiC, ten of this method's conduction edges were within about 0.8 eV, as often high as low. MgO's was about 3 eV too low, and that of an oxide of Al and Ti 1.5 eV too high. So a change in the barrier for electrons between insulators was no better than predicting none.", "caveats": ["By our own rule, a cell is partly crystallised if its cations' strongest Bragg peak is over half a perfect crystal's. Glassy ones have 0.15 to 0.4 of it, and some lie between.", "The hybrid's gaps of these glasses can miss those of real films by about 2 eV either way. Silica's is 9.9 eV against a measured 8.9 (Afanas'ev and Stesmans, 2000), and MgO's barriers on GaN are 2.3 eV for holes and 0.1 for electrons, against a measured 1.2 and 2.8 (Supardan and colleagues, 2019)."], "against_photoemission": "This very pair wasn't compared. In the check's TiO₂ on GaN, the insulator's conduction edge over the channel's valence edge is 0.53 eV above one group's measured value, and the barrier for holes is 0.34 eV above one group's measured value. Nitrogen moves the valence edge, and this design may miss by another amount.", "quench_ps": 13.8, "partly_crystallised": false, "strongest_bragg_peak_of_the_cations": 0.235, "barriers_ev": {"electrons": -0.051, "holes": -0.018}, "r2scan_gap_at_one_k_point_ev": 1.844, "largest_force_left_ev_angstrom": 0.275, "structure_from_learned_potential": {"lattice_angstrom": [[9.567, 5.524, 0.0], [-9.567, 5.524, 0.0], [0.0, 0.0, 45.924]], "sites_fractional": [["Ga", 0.0048, 0.5029, 0.6118], ["Ga", 0.1722, 0.8403, 0.6089], ["Ga", 0.0077, 0.0056, 0.6103], ["Ga", 0.1739, 0.34, 0.6109], ["Ga", 0.339, 0.6719, 0.6107], ["Ga", 0.3396, 0.1717, 0.6113], ["Ga", 0.5033, 0.5034, 0.6094], ["Ga", 0.6699, 0.8392, 0.6107], ["Ga", 0.5051, 0.0069, 0.6096], ["Ga", 0.6731, 0.3394, 0.6112], ["Ga", 0.8353, 0.6708, 0.6097], ["Ga", 0.8389, 0.1705, 0.6091], ["N", 0.1696, 0.6702, 0.5976], ["N", 0.3395, 0.0067, 0.5959], ["N", 0.1738, 0.1727, 0.5965], ["N", 0.3381, 0.505, 0.5961], ["N", 0.5036, 0.8395, 0.5967], ["N", 0.5069, 0.3373, 0.5967], ["N", 0.6686, 0.6725, 0.5966], ["N", 0.8384, 0.0022, 0.5968], ["N", 0.6737, 0.1741, 0.5966], ["N", 0.8395, 0.5044, 0.5973], ["N", 0.0017, 0.8363, 0.5967], ["N", 0.0055, 0.338, 0.5967], ["Ga", 0.1668, 0.6666, 0.5547], ["Ga", 0.3345, 0.0014, 0.5539], ["Ga", 0.168, 0.1677, 0.5544], ["Ga", 0.3337, 0.5003, 0.5541], ["Ga", 0.5003, 0.8339, 0.5543], ["Ga", 0.5008, 0.3334, 0.5544], ["Ga", 0.6666, 0.6675, 0.5542], ["Ga", 0.8339, 0.9998, 0.5543], ["Ga", 0.6676, 0.168, 0.5541], ["Ga", 0.8342, 0.5, 0.5546], ["Ga", 0.9999, 0.8338, 0.5541], ["Ga", 0.0011, 0.3343, 0.5544], ["N", 0.0, 0.5, 0.5405], ["N", 0.1667, 0.8333, 0.5405], ["N", 0.0, 0.0, 0.5405], ["N", 0.1667, 0.3333, 0.5405], ["N", 0.3333, 0.6667, 0.5405], ["N", 0.3333, 0.1667, 0.5405], ["N", 0.5, 0.5, 0.5405], ["N", 0.6667, 0.8333, 0.5405], ["N", 0.5, 0.0, 0.5405], ["N", 0.6667, 0.3333, 0.5405], ["N", 0.8333, 0.6667, 0.5405], ["N", 0.8333, 0.1667, 0.5405], ["Ga", 0.0, 0.5, 0.4979], ["Ga", 0.1667, 0.8333, 0.4979], ["Ga", 0.0, 0.0, 0.4979], ["Ga", 0.1667, 0.3333, 0.4979], ["Ga", 0.3333, 0.6667, 0.4979], ["Ga", 0.3333, 0.1667, 0.4979], ["Ga", 0.5, 0.5, 0.4979], ["Ga", 0.6667, 0.8333, 0.4979], ["Ga", 0.5, 0.0, 0.4979], ["Ga", 0.6667, 0.3333, 0.4979], ["Ga", 0.8333, 0.6667, 0.4979], ["Ga", 0.8333, 0.1667, 0.4979], ["N", 0.1667, 0.6667, 0.4839], ["N", 0.3333, 1.0, 0.4839], ["N", 0.1667, 0.1667, 0.4839], ["N", 0.3333, 0.5, 0.4839], ["N", 0.5, 0.8333, 0.4839], ["N", 0.5, 0.3333, 0.4839], ["N", 0.6667, 0.6667, 0.4839], ["N", 0.8333, 1.0, 0.4839], ["N", 0.6667, 0.1667, 0.4839], ["N", 0.8333, 0.5, 0.4839], ["N", 0.0, 0.8333, 0.4839], ["N", 1.0, 0.3333, 0.4839], ["Ga", 0.1667, 0.6667, 0.4413], ["Ga", 0.3333, 1.0, 0.4413], ["Ga", 0.1667, 0.1667, 0.4413], ["Ga", 0.3333, 0.5, 0.4413], ["Ga", 0.5, 0.8333, 0.4413], ["Ga", 0.5, 0.3333, 0.4413], ["Ga", 0.6667, 0.6667, 0.4413], ["Ga", 0.8333, 1.0, 0.4413], ["Ga", 0.6667, 0.1667, 0.4413], ["Ga", 0.8333, 0.5, 0.4413], ["Ga", 0.0, 0.8333, 0.4413], ["Ga", 1.0, 0.3333, 0.4413], ["N", 0.0, 0.5, 0.4274], ["N", 0.1667, 0.8333, 0.4274], ["N", 0.0, 0.0, 0.4274], ["N", 0.1667, 0.3333, 0.4274], ["N", 0.3333, 0.6667, 0.4274], ["N", 0.3333, 0.1667, 0.4274], ["N", 0.5, 0.5, 0.4274], ["N", 0.6667, 0.8333, 0.4274], ["N", 0.5, 0.0, 0.4274], ["N", 0.6667, 0.3333, 0.4274], ["N", 0.8333, 0.6667, 0.4274], ["N", 0.8333, 0.1667, 0.4274], ["Ga", 0.0, 0.5, 0.3847], ["Ga", 0.1667, 0.8333, 0.3847], ["Ga", 0.0, 0.0, 0.3847], ["Ga", 0.1667, 0.3333, 0.3847], ["Ga", 0.3333, 0.6667, 0.3847], ["Ga", 0.3333, 0.1667, 0.3847], ["Ga", 0.5, 0.5, 0.3847], ["Ga", 0.6667, 0.8333, 0.3847], ["Ga", 0.5, 0.0, 0.3847], ["Ga", 0.6667, 0.3333, 0.3847], ["Ga", 0.8333, 0.6667, 0.3847], ["Ga", 0.8333, 0.1667, 0.3847], ["N", 0.1667, 0.6667, 0.3708], ["N", 0.3333, 1.0, 0.3708], ["N", 0.1667, 0.1667, 0.3708], ["N", 0.3333, 0.5, 0.3708], ["N", 0.5, 0.8333, 0.3708], ["N", 0.5, 0.3333, 0.3708], ["N", 0.6667, 0.6667, 0.3708], ["N", 0.8333, 1.0, 0.3708], ["N", 0.6667, 0.1667, 0.3708], ["N", 0.8333, 0.5, 0.3708], ["N", 0.0, 0.8333, 0.3708], ["N", 1.0, 0.3333, 0.3708], ["H", 0.3333, 1.0, 0.3486], ["H", 0.1667, 0.1667, 0.3486], ["H", 0.3333, 0.5, 0.3486], ["H", 0.5, 0.8333, 0.3486], ["H", 0.6667, 0.6667, 0.3486], ["H", 0.6667, 0.1667, 0.3486], ["H", 0.8333, 0.5, 0.3486], ["H", 0.0, 0.8333, 0.3486], ["H", 1.0, 0.3333, 0.3486], ["Ga", 0.0007, 0.5019, 0.9983], ["Ga", 0.1665, 0.8359, 0.0012], ["Ga", 0.9979, 0.0031, 0.9995], ["Ga", 0.1661, 0.3349, 0.9983], ["Ga", 0.3351, 0.6703, 0.0001], ["Ga", 0.3336, 0.1681, 0.0012], ["Ga", 0.4994, 0.4997, 0.9989], ["Ga", 0.6652, 0.8351, 0.9993], ["Ga", 0.4987, 0.0017, 0.002], ["Ga", 0.665, 0.3347, 0.9992], ["Ga", 0.8328, 0.6661, 0.0002], ["Ga", 0.832, 0.1689, 0.0013], ["N", 0.1673, 0.668, 0.014], ["N", 0.3326, 0.0019, 0.0152], ["N", 0.1655, 0.1694, 0.0134], ["N", 0.3333, 0.501, 0.0129], ["N", 0.499, 0.8343, 0.0146], ["N", 0.5003, 0.335, 0.0143], ["N", 0.6657, 0.6674, 0.0128], ["N", 0.8319, 0.0007, 0.0144], ["N", 0.6651, 0.1692, 0.014], ["N", 0.8334, 0.4985, 0.0137], ["N", 0.998, 0.8366, 0.0138], ["N", 0.0013, 0.3362, 0.0133], ["Ga", 0.1667, 0.6664, 0.0564], ["Ga", 0.3331, 0.0002, 0.0572], ["Ga", 0.1662, 0.1672, 0.0562], ["Ga", 0.3334, 0.4998, 0.0559], ["Ga", 0.4999, 0.833, 0.0568], ["Ga", 0.5006, 0.3338, 0.0565], ["Ga", 0.6665, 0.6667, 0.0559], ["Ga", 0.8332, 0.9997, 0.0565], ["Ga", 0.6666, 0.1675, 0.0567], ["Ga", 0.8336, 0.4995, 0.0562], ["Ga", 0.9996, 0.834, 0.0564], ["Ga", 0.0009, 0.3344, 0.0561], ["N", 0.0, 0.5, 0.0705], ["N", 0.1667, 0.8333, 0.0705], ["N", 0.0, 0.0, 0.0705], ["N", 0.1667, 0.3333, 0.0705], ["N", 0.3333, 0.6667, 0.0705], ["N", 0.3333, 0.1667, 0.0705], ["N", 0.5, 0.5, 0.0705], ["N", 0.6667, 0.8333, 0.0705], ["N", 0.5, 0.0, 0.0705], ["N", 0.6667, 0.3333, 0.0705], ["N", 0.8333, 0.6667, 0.0705], ["N", 0.8333, 0.1667, 0.0705], ["Ga", 0.0, 0.5, 0.1131], ["Ga", 0.1667, 0.8333, 0.1131], ["Ga", 0.0, 0.0, 0.1131], ["Ga", 0.1667, 0.3333, 0.1131], ["Ga", 0.3333, 0.6667, 0.1131], ["Ga", 0.3333, 0.1667, 0.1131], ["Ga", 0.5, 0.5, 0.1131], ["Ga", 0.6667, 0.8333, 0.1131], ["Ga", 0.5, 0.0, 0.1131], ["Ga", 0.6667, 0.3333, 0.1131], ["Ga", 0.8333, 0.6667, 0.1131], ["Ga", 0.8333, 0.1667, 0.1131], ["N", 0.1667, 0.6667, 0.127], ["N", 0.3333, 1.0, 0.127], ["N", 0.1667, 0.1667, 0.127], ["N", 0.3333, 0.5, 0.127], ["N", 0.5, 0.8333, 0.127], ["N", 0.5, 0.3333, 0.127], ["N", 0.6667, 0.6667, 0.127], ["N", 0.8333, 1.0, 0.127], ["N", 0.6667, 0.1667, 0.127], ["N", 0.8333, 0.5, 0.127], ["N", 0.0, 0.8333, 0.127], ["N", 1.0, 0.3333, 0.127], ["Ga", 0.1667, 0.6667, 0.1697], ["Ga", 0.3333, 1.0, 0.1697], ["Ga", 0.1667, 0.1667, 0.1697], ["Ga", 0.3333, 0.5, 0.1697], ["Ga", 0.5, 0.8333, 0.1697], ["Ga", 0.5, 0.3333, 0.1697], ["Ga", 0.6667, 0.6667, 0.1697], ["Ga", 0.8333, 1.0, 0.1697], ["Ga", 0.6667, 0.1667, 0.1697], ["Ga", 0.8333, 0.5, 0.1697], ["Ga", 0.0, 0.8333, 0.1697], ["Ga", 1.0, 0.3333, 0.1697], ["N", 0.0, 0.5, 0.1836], ["N", 0.1667, 0.8333, 0.1836], ["N", 0.0, 0.0, 0.1836], ["N", 0.1667, 0.3333, 0.1836], ["N", 0.3333, 0.6667, 0.1836], ["N", 0.3333, 0.1667, 0.1836], ["N", 0.5, 0.5, 0.1836], ["N", 0.6667, 0.8333, 0.1836], ["N", 0.5, 0.0, 0.1836], ["N", 0.6667, 0.3333, 0.1836], ["N", 0.8333, 0.6667, 0.1836], ["N", 0.8333, 0.1667, 0.1836], ["Ga", 0.0, 0.5, 0.2262], ["Ga", 0.1667, 0.8333, 0.2262], ["Ga", 0.0, 0.0, 0.2262], ["Ga", 0.1667, 0.3333, 0.2262], ["Ga", 0.3333, 0.6667, 0.2262], ["Ga", 0.3333, 0.1667, 0.2262], ["Ga", 0.5, 0.5, 0.2262], ["Ga", 0.6667, 0.8333, 0.2262], ["Ga", 0.5, 0.0, 0.2262], ["Ga", 0.6667, 0.3333, 0.2262], ["Ga", 0.8333, 0.6667, 0.2262], ["Ga", 0.8333, 0.1667, 0.2262], ["N", 0.1667, 0.6667, 0.2402], ["N", 0.3333, 1.0, 0.2402], ["N", 0.1667, 0.1667, 0.2402], ["N", 0.3333, 0.5, 0.2402], ["N", 0.5, 0.8333, 0.2402], ["N", 0.5, 0.3333, 0.2402], ["N", 0.6667, 0.6667, 0.2402], ["N", 0.8333, 1.0, 0.2402], ["N", 0.6667, 0.1667, 0.2402], ["N", 0.8333, 0.5, 0.2402], ["N", 0.0, 0.8333, 0.2402], ["N", 1.0, 0.3333, 0.2402], ["H", 0.3333, 1.0, 0.2624], ["H", 0.1667, 0.1667, 0.2624], ["H", 0.3333, 0.5, 0.2624], ["H", 0.5, 0.8333, 0.2624], ["H", 0.6667, 0.6667, 0.2624], ["H", 0.6667, 0.1667, 0.2624], ["H", 0.8333, 0.5, 0.2624], ["H", 0.0, 0.8333, 0.2624], ["H", 1.0, 0.3333, 0.2624], ["O", 0.2371, 0.9158, 0.8679], ["Ti", 0.0682, 0.4203, 0.7929], ["N", 0.3561, 0.7462, 0.7544], ["Ti", 0.8733, 0.1328, 0.8124], ["N", 0.7784, 0.2909, 0.899], ["N", 0.4196, 0.2296, 0.856], ["N", 0.48, 0.7497, 0.8073], ["O", 0.6552, 0.8527, 0.6513], ["O", 0.8265, 0.1676, 0.9612], ["O", 0.5217, 0.0092, 0.7461], ["Ti", 0.3466, 0.8584, 0.7247], ["O", 0.4445, 0.1281, 0.9056], ["N", 0.3881, 0.7708, 0.857], ["N", 0.7313, 0.3961, 0.8465], ["O", 0.2635, 0.1706, 0.797], ["O", 0.7991, 0.6462, 0.649], ["Ti", 0.1343, 0.7845, 0.7768], ["O", 0.5051, 0.4877, 0.6497], ["O", 0.8476, 0.1609, 0.6495], ["O", 0.0525, 0.8467, 0.697], ["Ti", 0.0807, 0.0694, 0.7865], ["Ti", 0.5069, 0.5197, 0.7219], ["Ti", 0.7809, 0.1316, 0.8866], ["O", 0.9928, 0.0368, 0.9589], ["Ti", 0.826, 0.0298, 0.9422], ["O", 0.1711, 0.0141, 0.9167], ["Ti", 0.1842, 0.1672, 0.9387], ["Ti", 0.4279, 0.272, 0.8161], ["Ti", 0.7821, 0.4172, 0.9261], ["Ti", 0.5139, 0.8686, 0.9392], ["O", 0.1726, 0.1842, 0.6939], ["N", 0.498, 0.3728, 0.7002], ["Ti", 0.9087, 0.5562, 0.8667], ["O", 0.2189, 0.493, 0.8175], ["Ti", 0.0008, 0.2301, 0.7344], ["O", 0.8748, 0.1617, 0.8502], ["Ti", 0.5069, 0.7181, 0.6762], ["N", 0.1931, 0.6617, 0.7065], ["O", 0.5297, 0.8669, 0.6967], ["N", 0.6885, 0.1834, 0.6954], ["O", 0.6498, 0.3338, 0.9584], ["O", 0.0012, 0.3245, 0.6968], ["Ti", 0.177, 0.9936, 0.6744], ["Ti", 0.5665, 0.8922, 0.839], ["O", 0.5505, 0.2158, 0.8019], ["O", 0.6553, 0.5724, 0.7507], ["O", 0.0592, 0.1112, 0.7497], ["O", 0.7073, 0.8681, 0.8521], ["Ti", 0.6898, 0.2321, 0.8237], ["N", 0.1806, 0.3497, 0.6524], ["O", 0.3429, 0.6699, 0.9583], ["O", 0.6882, 0.3547, 0.6532], ["N", 0.3441, 0.6614, 0.6517], ["N", 0.0207, 0.5199, 0.9563], ["Ti", 0.2725, 0.5676, 0.7373], ["Ti", 0.3065, 0.9792, 0.9399], ["O", 0.2253, 0.8913, 0.7444], ["Ti", 0.6757, 0.5239, 0.6732], ["O", 0.6833, 0.3269, 0.7468], ["O", 0.0976, 0.6007, 0.7917], ["N", 0.5267, 0.4684, 0.8096], ["Ti", 0.7118, 0.0267, 0.6771], ["Ti", 0.2024, 0.5265, 0.6739], ["Ti", 0.2844, 0.6817, 0.8203], ["O", 0.8501, 0.6496, 0.9605], ["O", 0.8669, 0.3035, 0.8038], ["Ti", 0.7238, 0.5414, 0.8191], ["O", 0.3143, 0.2802, 0.912], ["Ti", 0.0058, 0.679, 0.9429], ["N", 0.3292, 0.1633, 0.9596], ["Ti", 0.4868, 0.3395, 0.937], ["Ti", 0.0282, 0.6797, 0.7088], ["O", 0.8875, 0.9764, 0.803], ["Ti", 0.8514, 0.8492, 0.8341], ["Ti", 0.6789, 0.171, 0.7366], ["O", 0.6317, 0.8017, 0.7607], ["O", 0.3567, 0.019, 0.6953], ["Ti", 0.0962, 0.8338, 0.8367], ["N", 0.6279, 0.412, 0.9064], ["N", 0.3601, 0.185, 0.653], ["O", 0.4953, 0.4739, 0.9588], ["O", 0.9145, 0.1172, 0.9075], ["N", 0.6563, 0.8637, 0.959], ["N", 0.3515, 0.5317, 0.7004], ["N", 0.1078, 0.407, 0.7527], ["Ti", 0.5395, 0.877, 0.7732], ["O", 0.1726, 0.345, 0.9564], ["O", 0.6481, 0.9832, 0.912], ["Ti", 0.5538, 0.6267, 0.7865], ["O", 0.0341, 0.9562, 0.8486], ["O", 0.0995, 0.6513, 0.8536], ["O", 0.8317, 0.1661, 0.7509], ["O", 0.0365, 0.0333, 0.6505], ["O", 0.6325, 0.6515, 0.6947], ["O", 0.534, 0.0457, 0.6493], ["Ti", 0.2969, 0.0984, 0.8827], ["Ti", 0.501, 0.1531, 0.6741], ["N", 0.9267, 0.5973, 0.9061], ["N", 0.8839, 0.6884, 0.8453], ["O", 0.4079, 0.5287, 0.7568], ["O", 0.9764, 0.6626, 0.7472], ["O", 0.2009, 0.5756, 0.9048], ["N", 0.1637, 0.8413, 0.9599], ["O", 0.6595, 0.0278, 0.8054], ["O", 0.2591, 0.8375, 0.8104], ["O", 0.3443, 0.8555, 0.9153], ["O", 0.0538, 0.2296, 0.7998], ["Ti", 0.2544, 0.7471, 0.8829], ["O", 0.6146, 0.0998, 0.8561], ["Ti", 0.8509, 0.3715, 0.6789], ["Ti", 0.5948, 0.2717, 0.8798], ["Ti", 0.782, 0.5157, 0.7497], ["O", 0.0063, 0.4865, 0.6529], ["O", 0.4734, 0.9866, 0.9613], ["O", 0.1813, 0.8852, 0.6474], ["Ti", 0.0316, 0.1821, 0.6712], ["Ti", 0.3465, 0.3294, 0.6737], ["N", 0.8417, 0.5112, 0.7001], ["Ti", 0.1839, 0.5169, 0.9413], ["N", 0.056, 0.873, 0.7964], ["O", 0.8598, 0.0549, 0.6972], ["O", 0.7314, 0.7129, 0.8061], ["O", 0.8062, 0.5144, 0.7888]]}, "structure_after_r2scan": {"lattice_angstrom": [[9.567, 5.524, 0.0], [-9.567, 5.524, 0.0], [0.0, 0.0, 45.924]], "sites_fractional": [["Ga", 0.0009, 0.5008, 0.6114], ["Ga", 0.1672, 0.8355, 0.6087], ["Ga", 0.0024, 0.0019, 0.6129], ["Ga", 0.1659, 0.3322, 0.6124], ["Ga", 0.333, 0.666, 0.611], ["Ga", 0.3327, 0.1672, 0.612], ["Ga", 0.4988, 0.4997, 0.6083], ["Ga", 0.6635, 0.8331, 0.6107], ["Ga", 0.4987, 0.0037, 0.6108], ["Ga", 0.6691, 0.3367, 0.6111], ["Ga", 0.8321, 0.6677, 0.6097], ["Ga", 0.8324, 0.1652, 0.6099], ["N", 0.1664, 0.6673, 0.5971], ["N", 0.3342, 0.0034, 0.5964], ["N", 0.1665, 0.1668, 0.5973], ["N", 0.3306, 0.4978, 0.5963], ["N", 0.4978, 0.8357, 0.597], ["N", 0.5014, 0.3327, 0.5968], ["N", 0.6649, 0.6684, 0.5964], ["N", 0.8339, 0.9977, 0.5977], ["N", 0.6684, 0.17, 0.5969], ["N", 0.8358, 0.502, 0.597], ["N", 0.9982, 0.8352, 0.5971], ["N", 0.9999, 0.3328, 0.5973], ["Ga", 0.1667, 0.6664, 0.5545], ["Ga", 0.3342, 0.0013, 0.5542], ["Ga", 0.1667, 0.1669, 0.555], ["Ga", 0.3321, 0.4992, 0.5542], ["Ga", 0.4994, 0.8337, 0.5546], ["Ga", 0.5, 0.3324, 0.5544], ["Ga", 0.6665, 0.6673, 0.554], ["Ga", 0.834, 0.9995, 0.5548], ["Ga", 0.667, 0.1674, 0.5545], ["Ga", 0.8338, 0.4999, 0.5545], ["Ga", 0.9996, 0.8343, 0.5545], ["Ga", 0.0006, 0.3334, 0.5547], ["N", 0.0, 0.5, 0.5405], ["N", 0.1667, 0.8333, 0.5405], ["N", 0.0, 0.0, 0.5405], ["N", 0.1667, 0.3333, 0.5405], ["N", 0.3333, 0.6667, 0.5405], ["N", 0.3333, 0.1667, 0.5405], ["N", 0.5, 0.5, 0.5405], ["N", 0.6667, 0.8333, 0.5405], ["N", 0.5, 0.0, 0.5405], ["N", 0.6667, 0.3333, 0.5405], ["N", 0.8333, 0.6667, 0.5405], ["N", 0.8333, 0.1667, 0.5405], ["Ga", 0.0, 0.5, 0.4979], ["Ga", 0.1667, 0.8333, 0.4979], ["Ga", 0.0, 0.0, 0.4979], ["Ga", 0.1667, 0.3333, 0.4979], ["Ga", 0.3333, 0.6667, 0.4979], ["Ga", 0.3333, 0.1667, 0.4979], ["Ga", 0.5, 0.5, 0.4979], ["Ga", 0.6667, 0.8333, 0.4979], ["Ga", 0.5, 0.0, 0.4979], ["Ga", 0.6667, 0.3333, 0.4979], ["Ga", 0.8333, 0.6667, 0.4979], ["Ga", 0.8333, 0.1667, 0.4979], ["N", 0.1667, 0.6667, 0.4839], ["N", 0.3333, 1.0, 0.4839], ["N", 0.1667, 0.1667, 0.4839], ["N", 0.3333, 0.5, 0.4839], ["N", 0.5, 0.8333, 0.4839], ["N", 0.5, 0.3333, 0.4839], ["N", 0.6667, 0.6667, 0.4839], ["N", 0.8333, 1.0, 0.4839], ["N", 0.6667, 0.1667, 0.4839], ["N", 0.8333, 0.5, 0.4839], ["N", 0.0, 0.8333, 0.4839], ["N", 1.0, 0.3333, 0.4839], ["Ga", 0.1667, 0.6667, 0.4413], ["Ga", 0.3333, 1.0, 0.4413], ["Ga", 0.1667, 0.1667, 0.4413], ["Ga", 0.3333, 0.5, 0.4413], ["Ga", 0.5, 0.8333, 0.4413], ["Ga", 0.5, 0.3333, 0.4413], ["Ga", 0.6667, 0.6667, 0.4413], ["Ga", 0.8333, 1.0, 0.4413], ["Ga", 0.6667, 0.1667, 0.4413], ["Ga", 0.8333, 0.5, 0.4413], ["Ga", 0.0, 0.8333, 0.4413], ["Ga", 1.0, 0.3333, 0.4413], ["N", 0.0, 0.5, 0.4274], ["N", 0.1667, 0.8333, 0.4274], ["N", 0.0, 0.0, 0.4274], ["N", 0.1667, 0.3333, 0.4274], ["N", 0.3333, 0.6667, 0.4274], ["N", 0.3333, 0.1667, 0.4274], ["N", 0.5, 0.5, 0.4274], ["N", 0.6667, 0.8333, 0.4274], ["N", 0.5, 0.0, 0.4274], ["N", 0.6667, 0.3333, 0.4274], ["N", 0.8333, 0.6667, 0.4274], ["N", 0.8333, 0.1667, 0.4274], ["Ga", 0.0, 0.5, 0.3847], ["Ga", 0.1667, 0.8333, 0.3847], ["Ga", 0.0, 0.0, 0.3847], ["Ga", 0.1667, 0.3333, 0.3847], ["Ga", 0.3333, 0.6667, 0.3847], ["Ga", 0.3333, 0.1667, 0.3847], ["Ga", 0.5, 0.5, 0.3847], ["Ga", 0.6667, 0.8333, 0.3847], ["Ga", 0.5, 0.0, 0.3847], ["Ga", 0.6667, 0.3333, 0.3847], ["Ga", 0.8333, 0.6667, 0.3847], ["Ga", 0.8333, 0.1667, 0.3847], ["N", 0.1667, 0.6667, 0.3708], ["N", 0.3333, 1.0, 0.3708], ["N", 0.1667, 0.1667, 0.3708], ["N", 0.3333, 0.5, 0.3708], ["N", 0.5, 0.8333, 0.3708], ["N", 0.5, 0.3333, 0.3708], ["N", 0.6667, 0.6667, 0.3708], ["N", 0.8333, 1.0, 0.3708], ["N", 0.6667, 0.1667, 0.3708], ["N", 0.8333, 0.5, 0.3708], ["N", 0.0, 0.8333, 0.3708], ["N", 1.0, 0.3333, 0.3708], ["H", 0.3333, 1.0, 0.3486], ["H", 0.1667, 0.1667, 0.3486], ["H", 0.3333, 0.5, 0.3486], ["H", 0.5, 0.8333, 0.3486], ["H", 0.6667, 0.6667, 0.3486], ["H", 0.6667, 0.1667, 0.3486], ["H", 0.8333, 0.5, 0.3486], ["H", 0.0, 0.8333, 0.3486], ["H", 1.0, 0.3333, 0.3486], ["Ga", 0.0018, 0.4998, 0.9994], ["Ga", 0.1669, 0.8336, 0.9993], ["Ga", 0.9987, 0.0013, 0.9995], ["Ga", 0.166, 0.3315, 0.9999], ["Ga", 0.3355, 0.6676, 0.0008], ["Ga", 0.3338, 0.165, 0.0005], ["Ga", 0.5002, 0.4984, 0.9997], ["Ga", 0.6668, 0.8336, 0.9994], ["Ga", 0.4992, 0.9994, 0.0018], ["Ga", 0.6659, 0.3328, 0.9995], ["Ga", 0.8335, 0.6642, 0.0005], ["Ga", 0.8332, 0.1672, 0.0011], ["N", 0.1683, 0.668, 0.0142], ["N", 0.3322, 0.9987, 0.0146], ["N", 0.1669, 0.1663, 0.0138], ["N", 0.3336, 0.4988, 0.0138], ["N", 0.5004, 0.8332, 0.0146], ["N", 0.4999, 0.3319, 0.0143], ["N", 0.667, 0.6662, 0.0132], ["N", 0.8333, 0.9998, 0.0145], ["N", 0.6657, 0.1666, 0.0139], ["N", 0.8338, 0.4969, 0.014], ["N", 0.9998, 0.835, 0.0134], ["N", 0.0012, 0.3337, 0.0141], ["Ga", 0.1669, 0.6671, 0.0563], ["Ga", 0.3327, 0.9996, 0.0567], ["Ga", 0.1666, 0.1667, 0.0563], ["Ga", 0.3334, 0.4997, 0.0563], ["Ga", 0.5001, 0.8331, 0.0568], ["Ga", 0.5002, 0.3332, 0.0564], ["Ga", 0.6668, 0.6667, 0.0561], ["Ga", 0.8334, 0.9997, 0.0565], ["Ga", 0.6666, 0.1671, 0.0565], ["Ga", 0.8335, 0.4992, 0.0563], ["Ga", 0.0002, 0.834, 0.0561], ["Ga", 0.0005, 0.3339, 0.0564], ["N", 0.0, 0.5, 0.0705], ["N", 0.1667, 0.8333, 0.0705], ["N", 0.0, 0.0, 0.0705], ["N", 0.1667, 0.3333, 0.0705], ["N", 0.3333, 0.6667, 0.0705], ["N", 0.3333, 0.1667, 0.0705], ["N", 0.5, 0.5, 0.0705], ["N", 0.6667, 0.8333, 0.0705], ["N", 0.5, 0.0, 0.0705], ["N", 0.6667, 0.3333, 0.0705], ["N", 0.8333, 0.6667, 0.0705], ["N", 0.8333, 0.1667, 0.0705], ["Ga", 0.0, 0.5, 0.1131], ["Ga", 0.1667, 0.8333, 0.1131], ["Ga", 0.0, 0.0, 0.1131], ["Ga", 0.1667, 0.3333, 0.1131], ["Ga", 0.3333, 0.6667, 0.1131], ["Ga", 0.3333, 0.1667, 0.1131], ["Ga", 0.5, 0.5, 0.1131], ["Ga", 0.6667, 0.8333, 0.1131], ["Ga", 0.5, 0.0, 0.1131], ["Ga", 0.6667, 0.3333, 0.1131], ["Ga", 0.8333, 0.6667, 0.1131], ["Ga", 0.8333, 0.1667, 0.1131], ["N", 0.1667, 0.6667, 0.127], ["N", 0.3333, 1.0, 0.127], ["N", 0.1667, 0.1667, 0.127], ["N", 0.3333, 0.5, 0.127], ["N", 0.5, 0.8333, 0.127], ["N", 0.5, 0.3333, 0.127], ["N", 0.6667, 0.6667, 0.127], ["N", 0.8333, 1.0, 0.127], ["N", 0.6667, 0.1667, 0.127], ["N", 0.8333, 0.5, 0.127], ["N", 0.0, 0.8333, 0.127], ["N", 1.0, 0.3333, 0.127], ["Ga", 0.1667, 0.6667, 0.1697], ["Ga", 0.3333, 1.0, 0.1697], ["Ga", 0.1667, 0.1667, 0.1697], ["Ga", 0.3333, 0.5, 0.1697], ["Ga", 0.5, 0.8333, 0.1697], ["Ga", 0.5, 0.3333, 0.1697], ["Ga", 0.6667, 0.6667, 0.1697], ["Ga", 0.8333, 1.0, 0.1697], ["Ga", 0.6667, 0.1667, 0.1697], ["Ga", 0.8333, 0.5, 0.1697], ["Ga", 0.0, 0.8333, 0.1697], ["Ga", 1.0, 0.3333, 0.1697], ["N", 0.0, 0.5, 0.1836], ["N", 0.1667, 0.8333, 0.1836], ["N", 0.0, 0.0, 0.1836], ["N", 0.1667, 0.3333, 0.1836], ["N", 0.3333, 0.6667, 0.1836], ["N", 0.3333, 0.1667, 0.1836], ["N", 0.5, 0.5, 0.1836], ["N", 0.6667, 0.8333, 0.1836], ["N", 0.5, 0.0, 0.1836], ["N", 0.6667, 0.3333, 0.1836], ["N", 0.8333, 0.6667, 0.1836], ["N", 0.8333, 0.1667, 0.1836], ["Ga", 0.0, 0.5, 0.2262], ["Ga", 0.1667, 0.8333, 0.2262], ["Ga", 0.0, 0.0, 0.2262], ["Ga", 0.1667, 0.3333, 0.2262], ["Ga", 0.3333, 0.6667, 0.2262], ["Ga", 0.3333, 0.1667, 0.2262], ["Ga", 0.5, 0.5, 0.2262], ["Ga", 0.6667, 0.8333, 0.2262], ["Ga", 0.5, 0.0, 0.2262], ["Ga", 0.6667, 0.3333, 0.2262], ["Ga", 0.8333, 0.6667, 0.2262], ["Ga", 0.8333, 0.1667, 0.2262], ["N", 0.1667, 0.6667, 0.2402], ["N", 0.3333, 1.0, 0.2402], ["N", 0.1667, 0.1667, 0.2402], ["N", 0.3333, 0.5, 0.2402], ["N", 0.5, 0.8333, 0.2402], ["N", 0.5, 0.3333, 0.2402], ["N", 0.6667, 0.6667, 0.2402], ["N", 0.8333, 1.0, 0.2402], ["N", 0.6667, 0.1667, 0.2402], ["N", 0.8333, 0.5, 0.2402], ["N", 0.0, 0.8333, 0.2402], ["N", 1.0, 0.3333, 0.2402], ["H", 0.3333, 1.0, 0.2624], ["H", 0.1667, 0.1667, 0.2624], ["H", 0.3333, 0.5, 0.2624], ["H", 0.5, 0.8333, 0.2624], ["H", 0.6667, 0.6667, 0.2624], ["H", 0.6667, 0.1667, 0.2624], ["H", 0.8333, 0.5, 0.2624], ["H", 0.0, 0.8333, 0.2624], ["H", 1.0, 0.3333, 0.2624], ["O", 0.2462, 0.8647, 0.8687], ["Ti", 0.0645, 0.372, 0.7921], ["N", 0.3534, 0.7088, 0.7538], ["Ti", 0.853, 0.0821, 0.8064], ["N", 0.8091, 0.2963, 0.898], ["N", 0.3968, 0.1873, 0.8558], ["N", 0.4651, 0.6771, 0.8058], ["O", 0.6332, 0.8318, 0.6508], ["O", 0.8321, 0.1654, 0.9611], ["O", 0.5418, 0.9707, 0.7452], ["Ti", 0.347, 0.8195, 0.725], ["O", 0.4207, 0.0874, 0.9038], ["N", 0.396, 0.7206, 0.8568], ["N", 0.735, 0.3708, 0.8474], ["O", 0.2736, 0.1278, 0.7972], ["O", 0.8044, 0.6509, 0.6492], ["Ti", 0.1419, 0.7393, 0.7767], ["O", 0.4957, 0.4931, 0.649], ["O", 0.8239, 0.143, 0.6505], ["O", 0.0444, 0.827, 0.6986], ["Ti", 0.0887, 0.0073, 0.7921], ["Ti", 0.5059, 0.4864, 0.7215], ["Ti", 0.7824, 0.124, 0.8863], ["O", 0.9959, 0.0336, 0.9591], ["Ti", 0.8305, 0.0271, 0.9418], ["O", 0.1692, 0.0163, 0.9128], ["Ti", 0.1845, 0.163, 0.9372], ["Ti", 0.4363, 0.2278, 0.8159], ["Ti", 0.7732, 0.3983, 0.9253], ["Ti", 0.5202, 0.8654, 0.9394], ["O", 0.0813, 0.159, 0.707], ["N", 0.4884, 0.3405, 0.6977], ["Ti", 0.9144, 0.5114, 0.8697], ["O", 0.1993, 0.4321, 0.8207], ["Ti", 0.0213, 0.1582, 0.747], ["O", 0.8361, 0.1207, 0.8451], ["Ti", 0.4892, 0.6874, 0.675], ["N", 0.186, 0.6333, 0.7067], ["O", 0.4917, 0.8333, 0.694], ["N", 0.6592, 0.1744, 0.6945], ["O", 0.6498, 0.3259, 0.9592], ["O", 0.9695, 0.321, 0.6933], ["Ti", 0.1597, 0.9702, 0.6741], ["Ti", 0.5654, 0.8027, 0.8364], ["O", 0.5592, 0.1682, 0.8061], ["O", 0.6418, 0.5051, 0.7504], ["O", 0.0628, 0.0178, 0.7545], ["O", 0.7094, 0.7973, 0.8559], ["Ti", 0.7086, 0.21, 0.8287], ["N", 0.1637, 0.325, 0.6548], ["O", 0.3449, 0.661, 0.9599], ["O", 0.6843, 0.3586, 0.6521], ["N", 0.3263, 0.636, 0.6516], ["N", 0.0278, 0.5177, 0.9579], ["Ti", 0.2635, 0.5214, 0.7362], ["Ti", 0.3168, 0.9785, 0.9387], ["O", 0.2198, 0.8506, 0.7444], ["Ti", 0.6963, 0.5239, 0.6741], ["O", 0.7526, 0.29, 0.7459], ["O", 0.1094, 0.5571, 0.7903], ["N", 0.534, 0.4258, 0.8091], ["Ti", 0.6564, 0.0075, 0.6731], ["Ti", 0.1718, 0.5083, 0.6728], ["Ti", 0.2732, 0.6204, 0.822], ["O", 0.8562, 0.6487, 0.9612], ["O", 0.8718, 0.2682, 0.8026], ["Ti", 0.7323, 0.5037, 0.8199], ["O", 0.3188, 0.3006, 0.9169], ["Ti", 0.0048, 0.6675, 0.9428], ["N", 0.3299, 0.1524, 0.9586], ["Ti", 0.4838, 0.3371, 0.9384], ["Ti", 0.0259, 0.6625, 0.7103], ["O", 0.9078, 0.9489, 0.8114], ["Ti", 0.8489, 0.7932, 0.8354], ["Ti", 0.709, 0.115, 0.7322], ["O", 0.6306, 0.7511, 0.7598], ["O", 0.334, 0.0134, 0.6963], ["Ti", 0.1052, 0.7825, 0.8372], ["N", 0.6134, 0.3777, 0.9064], ["N", 0.3348, 0.1762, 0.6537], ["O", 0.5046, 0.4774, 0.9601], ["O", 0.9177, 0.1037, 0.9063], ["N", 0.6635, 0.8592, 0.959], ["N", 0.3442, 0.497, 0.6996], ["N", 0.1098, 0.3613, 0.7515], ["Ti", 0.5398, 0.8273, 0.7722], ["O", 0.1692, 0.3366, 0.9588], ["O", 0.6544, 0.988, 0.9135], ["Ti", 0.5502, 0.5696, 0.7849], ["O", 0.0854, 0.939, 0.8498], ["O", 0.1071, 0.6052, 0.8553], ["O", 0.8359, 0.0898, 0.7578], ["O", 0.0243, 0.0244, 0.654], ["O", 0.6262, 0.628, 0.696], ["O", 0.5177, 0.0386, 0.6504], ["Ti", 0.2483, 0.0306, 0.8755], ["Ti", 0.476, 0.158, 0.6789], ["N", 0.9222, 0.5783, 0.9063], ["N", 0.8976, 0.6524, 0.8463], ["O", 0.4027, 0.4877, 0.756], ["O", 0.9752, 0.6219, 0.7486], ["O", 0.1996, 0.5431, 0.9061], ["N", 0.1655, 0.8367, 0.9574], ["O", 0.6471, 0.9509, 0.8064], ["O", 0.2568, 0.785, 0.8119], ["O", 0.3532, 0.8265, 0.9156], ["O", 0.0455, 0.1796, 0.7919], ["Ti", 0.2688, 0.7105, 0.8843], ["O", 0.6146, 0.0989, 0.8621], ["Ti", 0.827, 0.3449, 0.6799], ["Ti", 0.5555, 0.223, 0.8802], ["Ti", 0.7871, 0.4656, 0.7499], ["O", 0.0085, 0.4871, 0.6517], ["O", 0.4738, 0.9823, 0.961], ["O", 0.1694, 0.8639, 0.6479], ["Ti", 0.0023, 0.1753, 0.6748], ["Ti", 0.3527, 0.3476, 0.6698], ["N", 0.8328, 0.5034, 0.6999], ["Ti", 0.1868, 0.5061, 0.9439], ["N", 0.0543, 0.817, 0.7984], ["O", 0.7757, 0.0317, 0.7025], ["O", 0.7322, 0.6758, 0.8072], ["O", 0.8093, 0.473, 0.7895]]}, "definitions": "The barrier for holes is the channel's valence edge less the insulator's, and that for electrons is the insulator's conduction edge less the channel's. By our own rule, the glass's valence edge passes over one filled level for every 20 anions, which in oxides usually puts it 0.2 to 0.7 eV under the highest, and with nitrogen can put it further. Its conduction edge passes over up to as many empty levels that are spread over fewer than ten atoms.", "run_times": ["r²SCAN and HSE06 on the channel's crystal (4 atoms): 11 s on 16 vCPUs (Intel Xeon).", "melt, quench and vibrations of the glass with PET-MAD, 6 runs (107 atoms): 1,959 to 2,448 s each on 4 vCPUs (AMD EPYC).", "r²SCAN relaxation of the glass in the DFT code, 6 runs (107 atoms): 174 to 356 s each on 16 vCPUs (AMD EPYC).", "levels of the glass in the DFT code, once with HSE06 and twice with dielectric-dependent PBE0, 6 runs (107 atoms): 289 to 565 s each on 16 vCPUs (AMD EPYC).", "melt and quench of the insulator on the channel with PET-MAD, 10 runs (291 atoms): 751 to 1,972 s each on 16 vCPUs (AMD EPYC, Intel Xeon).", "r²SCAN relaxation of the stack in the DFT code, 10 runs (381 atoms): 341 to 791 s each on 16 vCPUs (AMD EPYC)."]}